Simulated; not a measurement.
{"material": "amorphous Si₄₁Ca₂₅B₁₉Al₁₅ oxide", "nominal_atomic_percent": {"Al": 5.81, "B": 7.36, "Ca": 9.69, "O": 61.24, "Si": 15.89}, "how_its_cells_were_made": "The learned potential PET-MAD-S 1.6 cooled 6 melts of about 101 atoms (starting temperature 3900 to 4400 K) at 110 to 120 K/ps, with its pressure corrected to DFT's, to 45% of their starting temperature, and then to 300 K in a few ps. VASP, in r²SCAN+rVV10 without spin, then relaxed each glass's atoms and volume at 0 K. Springs kept the hot anions from pairing. So fast a quench leaves more disorder than a real glass has, and the composition may really crystallise or unmix.", "cell": "Number 2 of 6. One cell's values scatter about the glass's.", "atoms_in_the_cell": {"Al": 5, "B": 7, "Ca": 10, "O": 60, "Si": 16}, "structure": {"method": "A learned potential's quench, last relaxed in r²SCAN+rVV10 by our DFT code.", "cubic_cell_side_angstrom": 10.767, "positions_angstrom": {"Al": [[1.0, 1.13, 2.07], [7.3, 9.41, 8.36], [2.77, 1.46, 10.41], [4.72, 9.55, 10.16], [1.48, 6.83, 7.85]], "B": [[7.83, 0.82, 9.88], [8.62, 4.7, 2.82], [3.87, 7.0, 9.23], [2.19, 2.45, 4.43], [1.27, 1.73, 7.96], [10.51, 9.67, 2.37], [10.59, 1.66, 5.99]], "Ca": [[3.67, 0.81, 6.48], [8.92, 1.8, 3.27], [9.09, 7.07, 0.97], [6.19, 6.47, 2.2], [4.53, 4.23, 8.31], [4.34, 3.39, 2.96], [10.47, 4.78, 6.0], [7.56, 2.23, 6.88], [8.0, 3.82, 10.6], [1.44, 8.89, 0.06]], "O": [[5.47, 10.25, 0.97], [0.18, 2.72, 2.12], [8.07, 3.64, 2.18], [3.76, 9.96, 2.87], [2.41, 1.31, 8.54], [6.27, 8.53, 9.66], [6.7, 1.75, 10.05], [7.03, 4.07, 8.42], [1.42, 9.92, 2.25], [9.06, 1.66, 10.2], [5.55, 10.15, 4.76], [9.81, 4.44, 3.67], [3.78, 5.12, 1.38], [10.17, 0.27, 2.25], [7.22, 8.37, 1.6], [10.66, 10.5, 9.07], [10.33, 8.79, 1.32], [7.25, 6.66, 8.24], [6.4, 9.05, 6.91], [3.33, 10.51, 0.17], [8.87, 8.64, 8.52], [8.29, 5.98, 2.71], [0.99, 1.12, 0.15], [7.35, 10.74, 2.75], [10.25, 0.68, 5.08], [1.52, 7.03, 6.12], [5.78, 5.3, 6.56], [0.73, 8.18, 8.65], [9.9, 5.08, 10.53], [5.31, 2.11, 7.58], [5.67, 4.95, 3.84], [7.03, 1.6, 4.74], [7.78, 0.36, 8.49], [1.76, 9.94, 4.94], [1.09, 1.51, 6.61], [5.9, 7.39, 4.81], [3.38, 2.54, 5.06], [1.74, 4.04, 10.55], [7.85, 10.49, 0.06], [8.42, 5.13, 6.35], [10.48, 9.39, 6.55], [7.15, 6.09, 0.09], [4.24, 2.4, 9.92], [1.81, 1.41, 3.66], [2.56, 7.85, 3.76], [5.01, 10.72, 8.89], [4.99, 6.24, 9.53], [3.89, 8.51, 5.99], [1.5, 6.36, 0.01], [3.61, 8.18, 9.85], [3.1, 6.4, 8.3], [3.71, 5.98, 5.23], [0.25, 2.28, 8.7], [5.14, 1.22, 2.82], [10.33, 9.15, 3.77], [0.65, 5.35, 8.32], [1.3, 5.11, 2.28], [9.76, 2.65, 6.21], [3.11, 1.66, 1.49], [1.32, 3.61, 4.43]], "Si": [[6.5, 6.88, 9.65], [10.54, 1.18, 9.82], [5.33, 5.85, 5.09], [2.27, 5.17, 0.95], [5.37, 1.53, 9.1], [0.47, 3.96, 3.05], [7.09, 9.91, 1.35], [5.51, 8.76, 5.64], [7.26, 5.29, 7.38], [0.6, 5.12, 9.94], [10.31, 9.18, 8.16], [6.25, 0.55, 3.84], [2.87, 7.36, 5.3], [4.12, 0.32, 1.73], [0.1, 9.92, 5.07], [2.36, 9.45, 3.48]]}}, "density": {"method": "The volume that VASP's r²SCAN+rVV10 gave after the learned potential's quench.", "known_error": "It was 4% from the measured density (root mean square) in 45 oxide glasses and dense films.", "g_per_cm3": 2.69}, "thermal_conductivity": {"method": "Calculated by the harmonic theory of Allen and Feldman, in r²SCAN+rVV10 without spin, by our plane-wave PAW DFT code. That relaxed the cell's atoms again at its volume, to 0.003 eV/Å, and found its force constants by perturbation theory, at 500 eV and Γ. They were interpolated to 4×4×4 wavevectors, with the long-ranged forces of the Born charges. A mode's diffusivity sums its couplings to the others by the heat flux, and we gave that sum's delta function a Gaussian's standard deviation of 1.5 meV, which is four spacings of the lower half of the modes. The modes have Bose–Einstein statistics, and the structure is frozen at every temperature. Anharmonicity, the long free paths of sound waves, any electrons' heat and a film's interfaces are left out.", "known_error": "It usually reads low, and it failed its check on films. For about 55 bulk oxide glasses at room temperature, it gave a median 0.8 of the measured value, and 0.65 to 1.1 for eight in ten. About a quarter of those were measured as diffusivities, which we multiplied by our own heat capacities. For 19 oxide and nitride films the median was 0.8 too, but that range was 0.5 to 1.6, and it predicted the changes between one laboratory's films no better than assuming none. In–Zn and In–Ga–Zn oxides read 0.45 to 0.75, and no oxide of Hf or Zr could be checked. Other temperatures are nearly unchecked, and the cold values can be much lower still, as Si₃N₄'s was at 100 K.", "cautions": ["Some of these results are doubtful; see the notes after them."], "at_300_k_w_per_m_k": 0.8, "along_x_y_and_z_at_300_k_w_per_m_k": [0.83, 0.687, 0.884], "by_temperature_w_per_m_k": {"100 K": 0.428, "150 K": 0.578, "200 K": 0.678, "250 K": 0.749, "300 K": 0.8, "400 K": 0.87, "500 K": 0.912, "600 K": 0.94}, "notes_on_the_results": {"cautions": ["In this cell, some interpolated modes away from Γ are imaginary, and are left out."]}}, "dielectric_response": {"method": "Perturbation theory in r²SCAN+rVV10 by our DFT code, on a shifted 2×2×2 mesh, with the ions' part from the harmonic modes at Γ. One soft mode can dominate that part in a cell.", "known_error": "These weren't themselves checked against measurements. In 356 oxide cells both constants were a median 2% above those of a method in VASP, whose static constant erred by about 25% against measured oxides. That one was 1.6 to 1.8 times too high for five of nine films with much La or Zr, and only 0.4 to 0.6 of the four highest measured constants, those of Nb₂O₅, SrTa₂O₆, LaLuO₃ and a bismuth borate.", "electronic_dielectric_constant": 2.57, "static_dielectric_constant": 8.86, "mean_born_charges_e": {"Al": 2.82, "B": 2.15, "Ca": 2.39, "O": -1.72, "Si": 3.11}}, "run_times": ["r²SCAN+rVV10 relaxation, perturbation theory with a field and Allen–Feldman sums in our DFT code (98 atoms): 384 s on 16 vCPUs (AMD EPYC)."]}